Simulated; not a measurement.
{"formula": "MgHfO3", "space_group": "R3c", "property": "surface energy and band edges", "of": {"face": "(1 1 -2 0)", "termination": "half a plane of O, with O at 0.77 Å, half a plane of O at 1.04 Å and Mg2Hf2 at 1.81 Å beneath it as cut"}, "method": {"name": "r²SCAN on a slab, with HSE06 for the band edges that are marked so", "program": "dft", "known_error": "In our tests on ten faces, ionisation energies were on average 0.4 eV off in HSE06 and 0.8 in r²SCAN, and up to 1.1 and 1.7 too low (MgO), and seven faces' affinities 0.3 and 0.4 eV off on average, and up to 0.9 and 1.2; the surface energy is untested."}, "notes": ["The band edges are the crystal's own, and leave out the face's states in the gap.", "The cut isn't flat, but goes round some atoms.", "The cut breaks 18.5 Mg–O (2.05 to 2.20 Å) and 9.3 Hf–O (2.16 Å) bonds per nm², for the two new faces together.", "The slab is bare and stoichiometric. A learned potential (PET-OMat) chose its cut and starting positions, from which r²SCAN relaxed it, with its middle held. A reconstruction may have been missed.", "The values leave out spin–orbit coupling.", "The remaining notes are on the crystal's structure and ground state.", "The gap in r²SCAN is typically 20 to 30% too narrow, by our tests."], "caution": "Some of these results are doubtful; see the notes after them.", "values": {"surface_energy_J_per_m2": 1.85, "ionisation_energy_eV": 7.53, "electron_affinity_eV": 1.61, "ionisation_energy_hse06_eV": 8.27, "electron_affinity_hse06_eV": 1.33, "gap_at_face_eV": 4.28, "filled_surface_states_above_valence_top_eV": 0.77, "empty_surface_states_below_conduction_bottom_eV": 0.86, "tensile_surface_stress_averaged_over_directions_N_per_m": 3.9, "outer_atoms_move_out_from_slab_middle_A": {"O": -0.95}}, "structure": {"cell": {"a": 5.262, "c": 14.206}, "sites": [["Mg", "6a", 0, 0, 0], ["Hf", "6a", 0, 0, 0.2106], ["O", "18b", 0.0345, 0.3618, 0.2739]], "relaxed_in": "r²SCAN", "starting_structure": "a calculated one, made by putting other elements into a structure from the Materials Project or the Crystallography Open Database and relaxing it with the learned potential PET-OMat", "slab": {"atoms": 60, "thickness_A": 15.8, "surface_cell": {"a": 5.63, "b": 7.7, "gamma": 84.8}}}, "ground_state": {"method": "r²SCAN", "program": "dft", "energy_above_hull_meV_per_atom": 32, "magnetic_order": "none"}, "notes_on_the_results": {"notes": ["Relaxing forms new Mg–O bonds of 2.07 Å in place of severed ones.", "It moves O atoms by up to 1.7 Å, so the values are of a face that has rearranged, and may no longer end as it was cut.", "Another cut of this face gives 1.82 J/m²."]}, "run_times": {"this_property": ["The learned potential PET-OMat, first guess at the structure, which DFT may not use (10 atoms): 8 s on 4 vCPUs (Intel Xeon).", "The learned potential PET-OMat, screening and relaxations of candidate slabs, 5 runs (at most 128 atoms): from 98 s (1 face) to 4.6 min (13 faces) on 16 vCPUs, summing to 13 min.", "r²SCAN relaxation in a fixed cell, 2 runs (40 atoms, 9 k-points, cell with vacuum): 2.2 min (5 steps) and 2.2 min (6 steps) on 4 vCPUs (Intel Xeon).", "r²SCAN relaxation in a fixed cell, 2 runs (60 atoms, 9 k-points, cell with vacuum): 40 s (5 steps) and 51 s (7 steps) on 16 vCPUs (AMD EPYC).", "r²SCAN single point, 9 runs: from 9 s (10 atoms, 120 k-points) to 66 s (40 atoms, 12 k-points, cell with vacuum) on 4 vCPUs, summing to 5.9 min.", "r²SCAN single point, 14 runs: from 21 s (50 atoms, 16 k-points, cell with vacuum) to 11 min (120 atoms, 36 k-points, cell with vacuum) on 16 vCPUs (AMD EPYC), summing to 29 min.", "r²SCAN single point with band energies, 2 runs (60 atoms, 12 k-points, bands at 29 k-points, cell with vacuum): 83 s to 1.8 min each on 16 vCPUs (AMD EPYC).", "r²SCAN single point with band energies (10 atoms, 4×4×4 k-mesh, bands at 1 k-point): 8 s on 4 vCPUs (AMD EPYC).", "HSE06 single point with band energies (10 atoms, 4×4×4 k-mesh, bands at 5 k-points): 24 s on 16 vCPUs (Intel Xeon).", "HSE06 single point, 2 runs (40 atoms, 6 k-points, cell with vacuum): 7.6 to 8.6 min each on 16 vCPUs (AMD EPYC).", "Together these used 18 vCPU-hours.", "These runs were for 6 cuts of its faces together."]}}